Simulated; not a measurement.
{"step": "Ru(CO)4* → Ru(CO)3* + CO*", "covered_by": "CO*, 4 in the cell, or 4.1 a nm²", "face": "CsCl-type RuSi(110)", "about": "Part of a network of reactions for the thermal atomic layer deposition of RuSi on itself. The slab was cut from the crystal at rev-vdW-DF2's lattice (a = 2.931 Å), and is 6.3 Å thick, with its lowest 50% of atoms held and Ru and Si outermost. In rev-vdW-DF2 it had the lowest surface energy of 8 endings of 5 low-index faces that aren't polar, each in its smallest cell, at chemical potentials midway between those of the film's equilibria with its two neighbouring solids. In rev-vdW-DF2's tests of this slab with Cl, CO and an adatom, a finer k-mesh than the energies' moved an energy of adsorption by up to 0.03 eV (1.5%), a wider cell (where the site was the same) by 0.02 eV (1.1%), and more held layers by 0.04 eV (2.2%), where the percentages are of those energies' mean size. The film is taken to be this form of the crystal, though it may grow in another, or be amorphous.", "method": "Plane-wave PAW DFT in our DFT code. rev-vdW-DF2 made the structures and vibrations, from starts that learned potentials proposed, and r²SCAN+rVV10, optB88-vdW and RPBE are single points on those structures. optB88-vdW is close kin to rev-vdW-DF2, so their agreement shows little. RPBE has no dispersion, so it binds large fragments too weakly, to the slab and to each other. A star marks what is adsorbed. Energies are electronic, with no zero-point energy unless they say so. PET-MAD ran with D3 dispersion. The slab is Ru32Si32, with its lowest 32 atoms held, in a cell of 0.97 nm² by 25 Å, with a dipole correction. Its k-mesh is 2×2 shifted for structures and 3×3 for energies, which are extrapolated from a Gaussian smearing of 0.2 eV. Each energy had a search for lower electronic states. rev-vdW-DF2's also tested for a magnet, and the other methods have spin only where it found one. In a bond or a structure the slab's atoms are marked (s) and the layer's (l), and z is from the slab's highest atom under the layer alone. Atoms count as bonded within 1.22 times the sum of their covalent radii plus 0.1 Å, and hollows of different stacking aren't told apart. Wavenumbers are with the slab held still, so by the reduced mass the stretch of a bond to one of its atoms is too low, by up to about half where that atom is much the lighter. The layer is held still too, so the stretch of a heavy atom's bond to one of its light atoms can be several times too low. The layer's copies are spectators, and whatever the equation names is added to them. Every structure has that same count, which stay whole on the slab but are arranged anew, and its energy is taken against the layer alone, as its own search arranged it, which needn't be the lowest way. What is added can squeeze the spectators into the rest of a small cell, which can cost more than on a wide face at this coverage. Only a metal atom that is added, bare or in a complex, may bond to spectators, and not if one of its ligands is their like. Any other bond to one counts as another species, and so as another step. Whether such a layer would form, or last at a process's temperature, isn't tested here. Each reactant and product is at its lowest found, in a cell of its own with the whole layer. But Ru(CO)4* was sought by landing the free molecule, so a lower form may lie behind a barrier. A path may pass through such a form, and the values still count from the given one.", "the_layer_alone_in_rev-vdW-DF2": {"copies_by_their_bonds": {"C to 1 Ru": 4}}, "search": "The learned potential PET-MAD began 18 scans and 40 guesses with the bonds half made, tried tops in 80 further arrangements of the spectators, and refined the lowest. DFT tried 3 of its lowest paths, and a lower one may exist. Moves between sites, of the spectators too, are taken to be faster than the step.", "known_errors": ["Against 15 barriers of small molecules on Ru, Rh, Ir and NiAl, derived from measurements (three are those of functionals that match molecular beams, one of them RPBE), the mean absolute error was 0.41 eV (46% of the mean size) in rev-vdW-DF2, 0.50 (55%) in r²SCAN+rVV10, 0.35 (39%) in optB88-vdW and 0.16 (18%) in RPBE. On average rev-vdW-DF2 put the 7 from the gas 0.56 eV (77%) too low, the 5 splittings on the surface 0.29 eV (31%) too low and the 3 recombinations 0.28 eV (22%) too high. In rev-vdW-DF2, 29 differences between them of over 0.2 eV (0.87 on average) were 58% off, and 86% had the right sign. So rev-vdW-DF2 missed our pass mark (0.2 eV and 25%, with differences under 50% off and 85% right in sign). RPBE met it. Trends between faces are barely tested. No measured case had a halogen, a precursor or a large ligand, or was on Mo or a silicide.", "In all 26 whole reactions that were checked against tabulated enthalpies (of metal halides, carbonyls and RuO₄), all four methods put the way from the gaseous precursor to the film too far uphill, by a mean 1.6 to 1.9 eV a molecule (47% to 57% of the mean size). Their spread doesn't show this error, and how it's shared among the steps is unknown.", "That check is of clean faces. Among spectators only two values were checked, water's binding among O on Ru and CO's barrier to burning among O on Rh (with 0.44 of a layer, against the measured 0.5), and the mean absolute error was 0.18 eV (20% of the mean size) in rev-vdW-DF2, 0.33 (37%) in r²SCAN+rVV10, 0.18 (21%) in optB88-vdW and 0.27 (30%) in RPBE. These are too few for a pass.", "A lower arrangement may exist. A fragment that is no step's reactant has seldom had such a start.", "Of 161 random states and tops on covered faces, a search twice as long from another seed found one lower by over 0.1 eV for 29 (18%), by 1.12 eV at most, and only a higher one for 25. It found one for 1 of the 2 that had none.", "In 14 random cases with no spin in the narrower cells, VASP's r²SCAN+rVV10 gave the saddles' heights over their two ends within 0.008 eV of this program's on average (1.0% of their mean size), and 0.04 eV at worst."], "outcome": "The top is a saddle that was converged on DFT's forces, with a negative curvature along its mode. DFT relaxations from its two sides gave the structures before and after it. Those could stop at 0.05 eV/Å, so either may be a shelf and no true minimum.", "top_above_the_reactants_eV": {"covered": {"rev-vdW-DF2": 0.3, "r²SCAN+rVV10": 0.32, "optB88-vdW": 0.28, "RPBE": 0.26, "range": "0.06 eV, 21% of their mean size (0.04 eV without RPBE)"}, "clean": {"rev-vdW-DF2": 0.32, "r²SCAN+rVV10": 0.38, "optB88-vdW": 0.3, "RPBE": 0.29}}, "top_above_the_free_molecule_eV": {"covered": {"rev-vdW-DF2": -2.82, "r²SCAN+rVV10": -3.24, "optB88-vdW": -2.73, "RPBE": -0.89, "range": "2.35 eV, 97% of their mean size (0.51 eV without RPBE)", "signs": "agree"}, "clean": {"rev-vdW-DF2": -3.02, "r²SCAN+rVV10": -3.31, "optB88-vdW": -2.94, "RPBE": -1.55}}, "rise_of_the_top_from_the_clean_face_eV": {"rev-vdW-DF2": 0.2, "r²SCAN+rVV10": 0.07, "optB88-vdW": 0.21, "RPBE": 0.67, "range": "0.60 eV, 209% of their mean size (0.14 eV without RPBE)", "signs": "agree"}, "entrance": "PET-MAD pressed the molecule through the layer onto the slab and lifted it off in several ways, and DFT relaxed only the highest point of the lowest one or two, with the height of its centre held and springs that keep its bonds from stretching far, which can raise it. A point whose layer then moved by over 0.8 Å is passed over, so the easiest way in may be lower. It lay 3.6 Å from the slab, and at -0.21 eV against the free molecule in rev-vdW-DF2. So no clear barrier over the gas was seen, but the potential may hide one further in. The layer moved by up to 0.3 Å in that relaxation, so a point further in may lie higher.", "rates": {"about": "By transition-state theory, at kT/h over the highest in free energy of the top and the two sides, with no tunnelling, diffusion or count of equivalent paths. Where two fragments meet, a constant is per site, and is to be multiplied by both coverages. The adsorbate's atoms vibrate harmonically on a rigid slab, with imaginary modes and those under 50 cm⁻¹ raised to that, which understates the entropy of what is loosely bound. They leave out the layer's own vibrations and the entropy of its arrangements. The products apart have no energy here, so no rise to them is counted.", "°C": [200, 300, 400], "forward": {"rev-vdW-DF2_zero_point_change_to_the_top_eV": 0.01, "rev-vdW-DF2_prefactor_over_the_top_at_300_°C_per_s": "2.0e+12", "log10_rate_constant_per_s": {"rev-vdW-DF2": [9.1, 9.6, 10.0], "r²SCAN+rVV10": [8.8, 9.4, 9.9], "optB88-vdW": [9.3, 9.8, 10.2], "RPBE": [9.5, 10.0, 10.3], "range": [0.7, 0.6, 0.4], "range_without_RPBE": [0.5, 0.4, 0.3]}}, "from_the_gas": {"about": "Of an ideal gas that is trapped at every collision, and then either leaves or takes this step, on 15 sites a nm². It assumes a free way to where the path begins, which may be a ready hole in the layer, so the real chance may be orders of magnitude lower.", "collisions_per_site_and_s_at_10_Pa": [5500.0, 5000.0, 4600.0], "log10_chance_per_collision_if_the_way_in_is_free": {"rev-vdW-DF2": [0.0, 0.0, 0.0], "r²SCAN+rVV10": [0.0, 0.0, 0.0], "optB88-vdW": [0.0, 0.0, 0.0], "RPBE": [0.0, -0.1, -0.5], "range": [0.0, 0.1, 0.5], "range_without_RPBE": [0.0, 0.0, 0.0]}}}, "in_rev-vdW-DF2": {"apart": {"Ru(CO)4*": "Ru to 2 Ru and 2 Si; C to 1 Ru (×2)"}, "along_the_path": {"before": {"eV_against_the_top_on_the_structures_mesh": -0.07, "parting_Ru1–C6_Å": 2.15, "bonded": "Ru to 2 Ru and 1 Si; C to 1 Ru (×2)"}, "top": {"eV_against_the_top_on_the_structures_mesh": 0.0, "parting_Ru1–C6_Å": 2.66, "bonded": "Ru to 2 Ru and 1 Si; C to 1 Ru (×2)"}, "after": {"eV_against_the_top_on_the_structures_mesh": -0.08, "parting_Ru1–C6_Å": 3.15, "bonded": "Ru to 1 Ru and 2 Si; C to 1 Ru (×2)"}}, "at_the_top": {"bonds_to_the_slab_Å": {"Ru1–Si(s)": [2.34], "Ru1–Ru(s)": [2.81, 2.99], "C6–Ru(s)": [1.92], "C8–Ru(s)": [2.16]}, "own_bonds_Å": {"Ru1–C2": 1.89, "C2–O3": 1.15, "Ru1–C4": 1.91, "C4–O5": 1.15, "C6–O7": 1.16, "Ru1–C8": 2.01, "C8–O9": 1.18}, "bader_charge_e": -0.55, "bader_charges_e": {"Ru1": 0.34, "C2": 0.94, "O3": -1.08, "C4": 0.93, "O5": -1.07, "C6": 0.83, "O7": -1.09, "C8": 0.75, "O9": -1.09}, "work_function_eV": {"the_layer_alone": 5.64, "with_it": 5.81}, "wavenumbers_cm-1": "15 53 59 73 101 106 112 135 146 173 202 334 345 369 406 417 440 453 465 472 481 510 557 1807 1914 1980 2023", "to_the_nearest_spectators_Å": ["O3–O(l) 2.82", "C6–C(l) 3.00", "C8–C(l) 3.10"], "structure_Å": "Ru1 0.00 0.00 1.82; C2 1.39 0.55 2.97; O3 2.18 0.87 3.74; C4 -0.41 -1.34 3.12; O5 -0.67 -2.12 3.92; C6 -2.64 -0.34 1.71; O7 -3.20 -0.21 2.72; C8 -0.88 1.81 1.88; O9 -1.33 2.56 2.67; Si(s) 0.42 -0.73 -0.36; Ru(s) -2.18 -0.61 -0.14; Ru(s) -0.57 1.80 -0.25; O(l) 4.70 1.82 2.89; C(l) -3.68 -3.15 1.72; C(l) 1.30 4.00 1.73"}}, "notes": ["The clean face's top is no saddle."], "doubts": ["Some of these results are doubtful; see the notes after them."], "notes_on_the_results": {"doubts": ["On PET-MAD 14 of 56 starts of Ru(CO)4* broke up, so it may split where it reaches the slab, as most of those starts put it in a ready hole in the layer. Its state is only the lowest that stayed whole.", "On PET-MAD 27 of 112 starts of Ru(CO)4* on the clean face broke up, so it may split as it lands. Its state is only the lowest that stayed whole.", "On a rigid slab the saddle has no imaginary mode, so its lowest one is left out of the rates."]}, "run_times": ["a search for a fragment's layers with the learned potential PET-MAD (92 atoms): 1,372 s on 16 vCPUs (AMD EPYC).", "anneals by molecular dynamics, and relaxations with a learned potential, and not DFT (72 atoms): 144 s on one shared H100.", "relaxations with a learned potential, and not DFT (72 atoms): 2 s on one shared H100.", "rev-vdW-DF2 relaxation of a slab in our DFT code, 5 runs (72 atoms): 53 to 182 s each on 16 vCPUs (AMD EPYC, Intel Xeon).", "rev-vdW-DF2 single point on a slab in our DFT code, with a search for lower electronic states, 4 runs (72 to 81 atoms): 17 to 1,296 s each on 16 vCPUs (AMD EPYC, Intel Xeon).", "a search for a fragment's poses with the learned potential PET-MAD (73 atoms): 1,102 s on 16 vCPUs (AMD EPYC).", "a search for a step's saddles with the learned potential PET-MAD, 2 runs (73 to 81 atoms): 1,013 to 1,586 s each on 16 vCPUs (AMD EPYC, Intel Xeon).", "a search for a fragment's poses among spectators with the learned potential PET-MAD (81 atoms): 789 s on 16 vCPUs (AMD EPYC).", "rev-vdW-DF2 search for a saddle and its ends in our DFT code, with the learned potential PET-MAD choosing the steps (81 atoms): 2,525 s on 16 vCPUs (Intel Xeon).", "r²SCAN+rVV10 single point on a slab in our DFT code, with a search for lower electronic states, 2 runs (72 to 81 atoms): 139 to 176 s each on 16 vCPUs (AMD EPYC, Intel Xeon).", "optB88-vdW single point on a slab in our DFT code, with a search for lower electronic states, 2 runs (72 to 81 atoms): 33 to 92 s each on 16 vCPUs (AMD EPYC, Intel Xeon).", "RPBE single point on a slab in our DFT code, with a search for lower electronic states, 2 runs (72 to 81 atoms): 26 to 52 s each on 16 vCPUs (AMD EPYC, Intel Xeon).", "rev-vdW-DF2 force constants of an adsorbate by finite differences in our DFT code, 2 runs (81 atoms): 326 to 836 s each on 16 vCPUs (Intel Xeon)."]}